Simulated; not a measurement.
{"formula": "MnFe6Ge", "space_group": "P-6m2", "property": "Bader charges", "method": {"name": "r²SCAN, with Bader's analysis of the density", "program": "our DFT code", "known_error": "In our tests on over 100 crystals, our DFT code's and VASP's mean charges of an element differed by 0.01 e in the median, and by about 0.3 e at most, in perchlorates, where our DFT code's match a calculation with all the electrons."}, "notes": ["A Bader charge is not an oxidation state: in a salt it's usually smaller, and in an alloy it also counts how the atoms share the space.", "Our own script averages the atoms' charges, and gives any maximum of the density on a bond between two like atoms of a non-metal or metalloid to those atoms.", "Electrons between the atoms, as in an electride, count as an atom's unless the density has a maximum there.", "The remaining notes are on the crystal's structure and ground state.", "r²SCAN puts the magnetic metals Cr, Fe and Co too low in energy beside many of their compounds, so one that has been made can seem unstable, most of all where that element is among its competing phases.", "r²SCAN can give a metal moments that are too large, or that the real one lacks, and can choose the wrong order."], "structure": {"cell": {"a": 5.163, "c": 4.209}, "sites": [["Mn", "1a", 0, 0, 0], ["Fe", "3j", 0.507, 0.493, 0], ["Fe", "3k", 0.8251, 0.1749, 0.5], ["Ge", "1d", "1/3", "2/3", 0.5]], "relaxed_in": "r²SCAN", "starting_structure": "a calculated one from the Alexandria database"}, "values": {"mean_charges_e": {"Mn": 0.45, "Fe": 0.0, "Ge": -0.43}, "mean_basin_volumes_Å3": {"Mn": 11.6, "Fe": 11.7, "Ge": 15.2}}, "ground_state": {"method": "r²SCAN", "program": "our DFT code", "energy_above_hull_meV_per_atom": 127, "magnetic_order": "ferrimagnetic"}, "run_times": {"this_property": ["Our DFT code, r²SCAN single point with Bader charges (8 atoms, 1,200 k-points, spin-polarised): 2.1 min on 4 vCPUs (AMD EPYC)."]}}